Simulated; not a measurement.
{"step": "Al(CH3CH(CH2)CH3)3* + ZrCpCl3* → Al(CH3CH(CH2)CH3)3Cl* + ZrCpCl2*", "abbreviations": {"CH3CH(CH2)CH3": "isobutyl, C4H9", "Cp": "cyclopentadienyl, C5H5"}, "face": "D0₂₃-ZrAl₃(110)", "about": "Part of a network of reactions for the thermal atomic layer deposition of ZrAl3 on itself. The slab was cut from the crystal at rev-vdW-DF2's lattice (a = 4.007, c = 17.296 Å), and is 8.6 Å thick, with its lowest 57% of atoms held and Al outermost. In rev-vdW-DF2 it had the lowest surface energy of 26 endings of 5 low-index faces that aren't polar, each in its smallest cell, at chemical potentials midway between those of the film's equilibria with its two neighbouring solids. In rev-vdW-DF2's tests of this slab with Cl, CO and an adatom, a finer k-mesh than the energies' moved an energy of adsorption by up to 0.03 eV (1.9%), a wider cell (where the site was the same) by 0.01 eV (0.7%), and more held layers by 0.05 eV (3.6%), where the percentages are of those energies' mean size. The film is taken to be this form of the crystal, though it may grow in another, or be amorphous.", "method": "Plane-wave PAW DFT in our DFT code. rev-vdW-DF2 made the structures and vibrations, from starts that learned potentials proposed, and r²SCAN+rVV10, optB88-vdW and RPBE are single points on those structures. optB88-vdW is close kin to rev-vdW-DF2, so their agreement shows little, and RPBE has no dispersion, so it binds large fragments too weakly. A star marks what is adsorbed. Each fragment is alone in its cell on a clean face, where a film that grows is crowded and rough. Energies are electronic, with no zero-point energy unless they say so. The slab is Al110Zr30, with its lowest 80 atoms held, in a cell of 2.45 nm² by 30 Å, with a dipole correction. Its k-mesh is 2×2 shifted for structures and 2×2 shifted for energies, which are extrapolated from a Gaussian smearing of 0.2 eV. Each energy had a search for lower electronic states. rev-vdW-DF2's also tested for a magnet, and the other methods have spin only where it found one. Wavenumbers are with the slab held still, so by the reduced mass the stretch of a bond to one of its atoms is too low, by up to about half where that atom is much the lighter. Reactants and products are each at their lowest found, and apart, from runs that aren't among those timed here. For a metal complex that any cycle doses, a whole silane, H2, O2, O3 and N2O, that is only among the forms in which it lands from the gas. Atoms count as bonded within 1.22 times the sum of their covalent radii plus 0.1 Å, and hollows of different stacking aren't told apart.", "search": "The learned potential PET-MAD began 18 scans and 40 guesses with the bonds half made, and refined the lowest. Another learned potential climbed from 32 copies of the lowest tops. DFT tried 2 of the lowest paths, and a lower one may exist. Moves between sites and conformers are taken to be faster than the step. One calculator jumped between all these structures, which is the likely cause of any warning on its trajectory's energy.", "known_errors": ["Against 15 barriers of small molecules on Ru, Rh, Ir and NiAl, derived from measurements (three are those of functionals that match molecular beams, one of them RPBE), the mean absolute error was 0.41 eV (46% of the mean size) in rev-vdW-DF2, 0.50 (55%) in r²SCAN+rVV10, 0.35 (39%) in optB88-vdW and 0.16 (18%) in RPBE. On average rev-vdW-DF2 put the 7 from the gas 0.56 eV (77%) too low, the 5 splittings on the surface 0.29 eV (31%) too low and the 3 recombinations 0.28 eV (22%) too high. In rev-vdW-DF2, 29 differences between them of over 0.2 eV (0.87 on average) were 58% off, and 86% had the right sign. So rev-vdW-DF2 missed our pass mark (0.2 eV and 25%, with differences under 50% off and 85% right in sign). RPBE met it. Trends between faces are barely tested. No measured case had a halogen, a precursor or a large ligand, or was on Mo or a silicide.", "In all 26 whole reactions that were checked against tabulated enthalpies (of metal halides, carbonyls and RuO₄), all four methods put the way from the gaseous precursor to the film too far uphill, by a mean 1.6 to 1.9 eV a molecule (47% to 57% of the mean size). Their spread doesn't show this error, and how it's shared among the steps is unknown.", "A random 162 steps were searched again on PET-MAD alone, about three times as hard and from another seed. In rev-vdW-DF2 its top was over 0.1 eV lower (about 14% of a typical barrier) in 24, and that much higher in 11. Only 10 of the lower ones were converged saddles that lead to the products, and those were at most 0.5 eV lower.", "As a test of the program alone, VASP made r²SCAN+rVV10 single points on the same structures for 1099 steps of smaller fragments without spin. Its barriers differed from our DFT code's by a mean 0.004 eV (0.6% of their mean size), and by at most 0.03."], "outcome": "On the lowest proposed path DFT couldn't converge this step's saddle, so the barrier is only an estimate, which may be too high or too low. The top is no stationary point: DFT relaxed it with its reacting coordinates held where PET-MAD's path was highest, and with springs on any other bond within the adsorbate that was about to part. ", "in_rev-vdW-DF2": {"apart": {"ZrCpCl3*": "Zr to 4 Al and 1 Zr; Cl to 1 Al (×3)", "Al(CH3CH(CH2)CH3)3Cl*": "C to 1 Al; Cl to 1 Al", "ZrCpCl2*": "Zr to 5 Al; Cl to 1 Al (×2)"}, "at_the_top": {"bonds_to_the_slab_Å": {"Zr41–Al(s)": [3.16, 3.26, 3.27, 3.31], "Zr41–Zr(s)": [3.29], "Cl52–Al(s)": [2.41], "Cl53–Al(s)": [2.36], "Cl54–Al(s)": [2.3]}, "own_bonds_Å": {"Al1–C2": 2.0, "C2–C5": 1.54, "C5–C7": 1.53, "C5–C11": 1.53, "Al1–C15": 1.98, "C15–C18": 1.53, "C18–C20": 1.53, "C18–C24": 1.53, "Al1–C28": 1.99, "C28–C31": 1.54, "C31–C33": 1.53, "C31–C37": 1.53, "Zr41–C42": 2.56, "Zr41–C44": 2.61, "C42–C44": 1.42, "Zr41–C46": 2.6, "C44–C46": 1.42, "Zr41–C48": 2.52, "C46–C48": 1.43, "Zr41–C50": 2.52, "C42–C50": 1.42, "C48–C50": 1.42, "Zr41–Cl52": 2.58, "Zr41–Cl53": 2.76, "Zr41–Cl54": 2.65}, "bader_charge_e": -1.32, "bader_charges_e": {"Al1": 2.19, "C2": -0.67, "C5": 0.08, "C7": 0.02, "C11": 0.02, "C15": -0.69, "C18": 0.09, "C20": 0.02, "C24": 0.02, "C28": -0.67, "C31": 0.09, "C33": 0.01, "C37": 0.02, "Zr41": 1.64, "C42": -0.14, "C44": -0.12, "C46": -0.22, "C48": -0.16, "C50": -0.13, "Cl52": -0.77, "Cl53": -0.81, "Cl54": -0.79}, "work_function_eV": {"clean": 4.21, "with_it": 4.01}, "d_band_centre_of_the_bonded_atoms_when_clean_eV": 1.24, "largest_move_of_a_slab_atom_Å": 0.2, "wavenumbers_cm-1": "17i 10 25 34 39 42 44 47 49 53 59 61 67 76 78 85 95 101 107 112 129 131 137 159 169 170 173 184 198 216 234 242 243 245 247 251 255 256 271 274 278 280 290 333 343 375 378 397 402 413 416 549 583 584 587 606 629 684 692 794 798 798 800 805 810 825 835 889 894 895 895 900 926 931 932 933 941 943 981 991 992 994 1010 1030 1045 1050 1057 1058 1122 1137 1146 1147 1150 1160 1162 1185 1189 1192 1240 1287 1299 1300 1300 1305 1306 1338 1340 1343 1351 1354 1356 1363 1363 1369 1373 1389 1417 1422 1424 1424 1425 1432 1433 1435 1441 1446 1447 1448 1450 1451 2791 2819 2856 2884 2893 2898 2903 2904 2906 2911 2918 2924 2926 2930 2942 2958 2964 2965 2969 2973 2975 2977 2983 2984 2994 2994 2998 3056 3127 3132 3153 3161"}}, "notes": ["Al(CH3CH(CH2)CH3)3* has no energy, as it relaxed to Al(CH3CH(CH2)CH3)* + 2 CH3CH(CH2)CH3*.", "Whatever has over nine atoms other than H is in a wider cell than the rest. Each energy is taken against its own cell's clean slab."], "run_times": ["a search for a fragment's poses with the learned potential PET-MAD (180 atoms): 4,006 s on 16 vCPUs (Intel Xeon).", "a search for a step's saddles with the learned potential PET-MAD (194 atoms): 3,938 s on 16 vCPUs (AMD EPYC).", "rev-vdW-DF2 search for a saddle and its ends in our DFT code, with the learned potential PET-MAD choosing the steps (194 atoms): 24,877 s on 16 vCPUs (Intel Xeon).", "rev-vdW-DF2 relaxation of a slab in our DFT code (140 atoms): 65 s on 16 vCPUs (AMD EPYC).", "rev-vdW-DF2 single point on a slab in our DFT code, with a search for lower electronic states, 3 runs (140 to 194 atoms): 97 to 773 s each on 16 vCPUs (AMD EPYC, Intel Xeon).", "r²SCAN+rVV10 single point on a slab in our DFT code, with a search for lower electronic states, 2 runs (140 to 194 atoms): 175 to 304 s each on 16 vCPUs (AMD EPYC).", "optB88-vdW single point on a slab in our DFT code, with a search for lower electronic states, 2 runs (140 to 194 atoms): 56 to 123 s each on 16 vCPUs (AMD EPYC, Intel Xeon).", "RPBE single point on a slab in our DFT code, with a search for lower electronic states, 2 runs (140 to 194 atoms): 41 to 62 s each on 16 vCPUs (AMD EPYC).", "searches for saddles and their ends with a learned potential, and not DFT (194 atoms): 29 s on one shared H100.", "rev-vdW-DF2 force constants of an adsorbate by finite differences in our DFT code, 9 runs (194 atoms): 1,342 to 3,037 s each on 16 vCPUs (AMD EPYC, Intel Xeon)."]}